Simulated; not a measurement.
{"series": "O between C54 TiSi2(001) and Mo(110)", "what_changes": "its amount", "about": "These values are gathered from the members' own records, and the series may have further members that aren't given here. A pair of members is compared in the methods that have both. The methods disagree on it if two put it in opposite orders, each by more than any stated margin, and it's otherwise too close to tell if one is within that margin. Signs are counted likewise. A percentage is null where the mean size is within the margin. Agreement between methods doesn't show that they're right.", "quantities": [{"quantity": "the specific resistance at 300 K, in fΩ m²", "methods_and_checks": ["Landauer transmission at zero bias between perfect leads, by plane-wave DFT, with every method on one structure. The value is 1/G − (1/G₁ + 1/G₂)/2, where G₁ and G₂ are the ballistic conductances of the two leads alone. A join with foreign atoms is in the lowest form that was found with the conductors' faces free to rearrange, and not as a process would leave it. Leads of one conductor are aligned or twinned, so their clean join has no ordinary grain boundary and little or no resistance, whereas two conductors' has its own. Its values can differ twofold between nearly tied forms, or between repeats. This method missed its lab check. On sharp joins of 27 pairs of elemental metals, the main method differed from the resistances measured in cold, mostly sputtered multilayers by a factor of 1.8 on average, with 16 too high, and several off by over threefold. A magnet counted by a quarter of the sum of its two spins' resistances. Without the 4 pairs that mix most in those samples the mean factor was 1.6. Where two pairs' measurements differ by over 75%, it ordered them rightly 83% of the time. Through a layer of h-BN it was many orders of magnitude under the one measurement, whose transferred sheet may not have been in clean contact. We found no usable measurement for a conducting liner, a residue or a compound's join."], "members": [{"member": "about 3 O atoms per nm²", "note": "It has 2.6 per nm². 4:11 cells of TiSi2:Mo, with their closest rows 13° apart and strains of up to 2.0%. From the bottom up, the repeat's layers of atoms around the O are 8 Si + 4 Ti / 8 Si + 4 Ti / 8 Si + 4 Ti + 2 O (over 1.4 Å) / 11 Mo, with 2.1, 2.3 and 2.3 Å between their mean heights. The plane there that the fewest bonds between the leads' atoms cross has 90% as many as in the lower crystal, counting a bond as fading from 2.8 to 3.12 Å. Other forms, in r²SCAN: 2.48 (0.03 J/m² higher) and 2.2 (0.04 J/m² higher).", "r²SCAN": 2.15, "PBEsol": 2.09, "LAK": 2.18}, {"member": "about 7.5 O atoms per nm²", "note": "It has 7.7 per nm². 4:11 cells of TiSi2:Mo, with their closest rows 13° apart and strains of up to 2.0%. From the bottom up, the repeat's layers of atoms around the O are 8 Si + 4 Ti / 8 Si + 4 Ti / 5 Si + 4 Ti + 3 O (over 0.8 Å) / 7 Si + 3 O + 2 Mo + 2 Ti (over 1.5 Å) / 11 Mo, with 2.1, 2.1, 2.3 and 2.3 Å between their mean heights. The plane there that the fewest bonds between the leads' atoms cross has 55% as many as in the lower crystal, counting a bond as fading from 2.8 to 3.12 Å. Other forms, in r²SCAN: 3.16 (0.01 J/m² higher) and 3.13 (0.02 J/m² higher).", "r²SCAN": 3.39, "PBEsol": 3.18, "LAK": 3.48}, {"member": "about 15 O atoms per nm²", "note": "It has 15.4 per nm². 4:11 cells of TiSi2:Mo, with their closest rows 13° apart and strains of up to 2.0%. From the bottom up, the repeat's layers of atoms around the O are 8 Si + 4 Ti / 8 Si + 4 Ti / 12 O + 6 Ti + 3 Si (over 2.0 Å) / 9 Si + 3 Mo, with 2.2, 2.7 and 3.1 Å between their mean heights. The plane there that the fewest bonds between the leads' atoms cross has 6% as many as in the lower crystal, counting a bond as fading from 2.8 to 3.12 Å. Other forms, in r²SCAN: 8.61 (0.01 J/m² higher, and with moments of up to 0.3 μB) and 6.29 (0.02 J/m² higher).", "r²SCAN": 7.96, "PBEsol": 6.98, "LAK": 8.7}], "agreement": {"margin": 0.02, "all methods": {"on_each_member's_sign": {"agree": 3, "disagree": 0}, "on_each_pair's_order": {"agree": 3, "disagree": 0}}, "PBEsol against r²SCAN": {"on_each_member's_sign": {"agree": 3, "disagree": 0}, "on_each_pair's_order": {"agree": 3, "disagree": 0}, "mean_difference": -0.417, "mean_absolute_difference_as_percent_of_the_mean_size": 9.3, "mean_absolute_difference_in_changes_between_members_as_percent_of_their_mean_size": 15.8}, "LAK against r²SCAN": {"on_each_member's_sign": {"agree": 3, "disagree": 0}, "on_each_pair's_order": {"agree": 3, "disagree": 0}, "mean_difference": 0.287, "mean_absolute_difference_as_percent_of_the_mean_size": 6.4, "mean_absolute_difference_in_changes_between_members_as_percent_of_their_mean_size": 12.2}}}, {"quantity": "the least work of separation that was found, with the foreign atoms free to take either face, in J/m²", "methods_and_checks": ["Plane-wave DFT, at 0 K, with the other methods as single points. A join with foreign atoms is in the lowest form that was found with the conductors' faces free to rearrange, and not as a process would leave it. Leads of one conductor are aligned or twinned, so their clean join has no ordinary grain boundary and little or no resistance, whereas two conductors' has its own. Its values can differ twofold between nearly tied forms, or between repeats. The work of separation is the least that was found for a cut at the join, with the foreign atoms free to take any place on either face, so a fast crack may need more. The leads' atoms only relax after each such move, though that can rebuild a face. None comes from or goes to the bulk on parting, so the faces keep any vacancies of the join. Works of adhesion missed our lab check, on 12 similar pairs, nearly all with Cu. Clean cells at 0 K differed from the measurements, most of which were made hot, by 99% of their size on average (10 too high)."], "members": [{"member": "about 3 O atoms per nm²", "note": "It has 2.6 per nm². 4:11 cells of TiSi2:Mo, with their closest rows 13° apart and strains of up to 2.0%. From the bottom up, the repeat's layers of atoms around the O are 8 Si + 4 Ti / 8 Si + 4 Ti / 8 Si + 4 Ti + 2 O (over 1.4 Å) / 11 Mo, with 2.1, 2.3 and 2.3 Å between their mean heights. The plane there that the fewest bonds between the leads' atoms cross has 90% as many as in the lower crystal, counting a bond as fading from 2.8 to 3.12 Å.", "r²SCAN": 2.17, "PBEsol": 2.46, "RPBE": 1.71}, {"member": "about 7.5 O atoms per nm²", "note": "It has 7.7 per nm². 4:11 cells of TiSi2:Mo, with their closest rows 13° apart and strains of up to 2.0%. From the bottom up, the repeat's layers of atoms around the O are 8 Si + 4 Ti / 8 Si + 4 Ti / 5 Si + 4 Ti + 3 O (over 0.8 Å) / 7 Si + 3 O + 2 Mo + 2 Ti (over 1.5 Å) / 11 Mo, with 2.1, 2.1, 2.3 and 2.3 Å between their mean heights. The plane there that the fewest bonds between the leads' atoms cross has 55% as many as in the lower crystal, counting a bond as fading from 2.8 to 3.12 Å. On parting, 2 Si of the leads moved by over 1 Å (up to 1.7), and the work includes whatever that rebuilding gains.", "r²SCAN": 1.81, "PBEsol": 2.1, "RPBE": 1.24}, {"member": "about 15 O atoms per nm²", "note": "It has 15.4 per nm². 4:11 cells of TiSi2:Mo, with their closest rows 13° apart and strains of up to 2.0%. From the bottom up, the repeat's layers of atoms around the O are 8 Si + 4 Ti / 8 Si + 4 Ti / 12 O + 6 Ti + 3 Si (over 2.0 Å) / 9 Si + 3 Mo, with 2.2, 2.7 and 3.1 Å between their mean heights. The plane there that the fewest bonds between the leads' atoms cross has 6% as many as in the lower crystal, counting a bond as fading from 2.8 to 3.12 Å. On parting, 2 Ti + 1 Si of the leads moved by over 1 Å (up to 2.1), and the work includes whatever that rebuilding gains.", "r²SCAN": 0.82, "PBEsol": 0.81, "RPBE": 0.35}], "agreement": {"margin": 0.05, "all methods": {"on_each_member's_sign": {"agree": 3, "disagree": 0}, "on_each_pair's_order": {"agree": 3, "disagree": 0}}, "PBEsol against r²SCAN": {"on_each_member's_sign": {"agree": 3, "disagree": 0}, "on_each_pair's_order": {"agree": 3, "disagree": 0}, "mean_difference": 0.19, "mean_absolute_difference_as_percent_of_the_mean_size": 12.3, "mean_absolute_difference_in_changes_between_members_as_percent_of_their_mean_size": 22.2}, "RPBE against r²SCAN": {"on_each_member's_sign": {"agree": 3, "disagree": 0}, "on_each_pair's_order": {"agree": 3, "disagree": 0}, "mean_difference": -0.5, "mean_absolute_difference_as_percent_of_the_mean_size": 31.3, "mean_absolute_difference_in_changes_between_members_as_percent_of_their_mean_size": 8.1}}}]}